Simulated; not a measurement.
{"series": "Binding of H₃SiO₄⁻, to give In(III) with n × silicate, at a net charge of +3 − n", "what_changes": "the number of ligands, n", "about": "These values are gathered from the members' own records, and the series may have further members that aren't given here. A pair of members is compared in the methods that have both. The methods disagree on it if two put it in opposite orders, each by more than any stated margin, and it's otherwise too close to tell if one is within that margin. Signs are counted likewise. A percentage is null where the mean size is within the margin. Agreement between methods doesn't show that they're right.", "quantities": [{"quantity": "log₁₀ K of binding, with 12 outer waters", "methods_and_checks": ["Single points in def2-TZVPD and SMD water, with any CCSD(T) in a local approximation (DLPNO) and near its basis limit, on B3LYP-D4's structures and vibrations of the lowest forms that a learned potential proposed, at 25 °C. Any CCSD(T) has ωB97M-V's outer waters. All methods share their arrangements, which scatter by about 6 kJ/mol a solute, so small differences between members may be chance. Against 553 binding constants that were measured, or follow from measured constants, ωB97M-V's values with 12 outer waters were 2.5 powers of ten off on average (50% of their mean size), with a mean error of +1.8. The other methods' average misses were: PBE0-D3(BJ) 3.3, r²SCAN-D4 2.9, CCSD(T) 2.5 (on 131). Between like-charged cases that differ only in the ion or the ligand, the 2741 changes were off by 67% of their measured mean size, and 92% of the 1754 of a power of ten or more had the right sign. Within one oxidation state, the 2708 changes were off by 67% of their measured mean size, and 92% of the 1736 of a power of ten or more had the right sign. The check of ωB97M-V, whose marks were 2 powers of ten, 50% and 85%, was missed."], "members": [{"member": "n = 1", "note": "[In(H₂O)₆]³⁺ + H₃SiO₄⁻ ⇌ [In(H₃SiO₄)(H₂O)₅]²⁺ + H₂O.", "ωB97M-V": 6.2, "PBE0-D3(BJ)": 4.9, "r²SCAN-D4": 4.2, "CCSD(T)": 7.0}, {"member": "n = 2", "note": "[In(H₃SiO₄)(H₂O)₅]²⁺ + H₃SiO₄⁻ ⇌ [In(H₃SiO₄)₂(H₂O)₅]⁺.", "ωB97M-V": 5.6, "PBE0-D3(BJ)": 2.5, "r²SCAN-D4": 3.5}], "agreement": {"margin": 0.5, "all methods": {"on_each_member's_sign": {"agree": 2, "disagree": 0}, "on_each_pair's_order": {"agree": 1, "disagree": 0}}, "PBE0-D3(BJ) against ωB97M-V": {"on_each_member's_sign": {"agree": 2, "disagree": 0}, "on_each_pair's_order": {"agree": 1, "disagree": 0}, "mean_difference": -2.2, "mean_absolute_difference_as_percent_of_the_mean_size": 37.3, "mean_absolute_difference_in_changes_between_members_as_percent_of_their_mean_size": 300.0}, "r²SCAN-D4 against ωB97M-V": {"on_each_member's_sign": {"agree": 2, "disagree": 0}, "on_each_pair's_order": {"agree": 1, "disagree": 0}, "mean_difference": -2.05, "mean_absolute_difference_as_percent_of_the_mean_size": 34.7, "mean_absolute_difference_in_changes_between_members_as_percent_of_their_mean_size": 16.7}}}, {"quantity": "log₁₀ K of binding, with no outer waters", "methods_and_checks": ["Single points in def2-TZVPD and SMD water, with any CCSD(T) in a local approximation (DLPNO) and near its basis limit, on B3LYP-D4's structures and vibrations of the lowest forms that a learned potential proposed, at 25 °C. Each species' form was chosen by ωB97M-V, allowing for outer waters, and so needn't be its lowest without them, or in another method. Against 553 binding constants that were measured, or follow from measured constants, ωB97M-V's values with no outer waters were 9.3 powers of ten off on average (185% of their mean size), with a mean error of +9.3. The other methods' average misses were: PBE0-D3(BJ) 10.0, r²SCAN-D4 10.1, LC-ωPBE-D3(BJ) 10.4, CCSD(T) 9.1 (on 188). Between like-charged cases that differ only in the ion or the ligand, the 2741 changes were off by 121% of their measured mean size, and 93% of the 1754 of a power of ten or more had the right sign. Within one oxidation state, the 2708 changes were off by 120% of their measured mean size, and 93% of the 1736 of a power of ten or more had the right sign. The check of ωB97M-V, whose marks were 2 powers of ten, 50% and 85%, was missed."], "members": [{"member": "n = 1", "note": "[In(H₂O)₆]³⁺ + H₃SiO₄⁻ ⇌ [In(H₃SiO₄)(H₂O)₅]²⁺ + H₂O.", "ωB97M-V": 17.2, "PBE0-D3(BJ)": 18.0, "r²SCAN-D4": 18.0, "LC-ωPBE-D3(BJ)": 17.5, "CCSD(T)": 18.0}, {"member": "n = 2", "note": "[In(H₃SiO₄)(H₂O)₅]²⁺ + H₃SiO₄⁻ ⇌ [In(H₃SiO₄)₂(H₂O)₅]⁺.", "ωB97M-V": 10.8, "PBE0-D3(BJ)": 10.2, "r²SCAN-D4": 11.6, "LC-ωPBE-D3(BJ)": 9.7}], "agreement": {"margin": 0.5, "all methods": {"on_each_member's_sign": {"agree": 2, "disagree": 0}, "on_each_pair's_order": {"agree": 1, "disagree": 0}}, "PBE0-D3(BJ) against ωB97M-V": {"on_each_member's_sign": {"agree": 2, "disagree": 0}, "on_each_pair's_order": {"agree": 1, "disagree": 0}, "mean_difference": 0.1, "mean_absolute_difference_as_percent_of_the_mean_size": 5.0, "mean_absolute_difference_in_changes_between_members_as_percent_of_their_mean_size": 21.9}, "r²SCAN-D4 against ωB97M-V": {"on_each_member's_sign": {"agree": 2, "disagree": 0}, "on_each_pair's_order": {"agree": 1, "disagree": 0}, "mean_difference": 0.8, "mean_absolute_difference_as_percent_of_the_mean_size": 5.7, "mean_absolute_difference_in_changes_between_members_as_percent_of_their_mean_size": 0.0}, "LC-ωPBE-D3(BJ) against ωB97M-V": {"on_each_member's_sign": {"agree": 2, "disagree": 0}, "on_each_pair's_order": {"agree": 1, "disagree": 0}, "mean_difference": -0.4, "mean_absolute_difference_as_percent_of_the_mean_size": 5.0, "mean_absolute_difference_in_changes_between_members_as_percent_of_their_mean_size": 21.9}}}, {"quantity": "the product's shortest bond from the centre to that ligand, in Å", "methods_and_checks": ["B3LYP-D4 in C-PCM water, with no outer waters. Each species' form was chosen by ωB97M-V, allowing for outer waters, and so needn't be its lowest without them, or in another method."], "members": [{"member": "n = 1", "note": "In [In(H₃SiO₄)(H₂O)₅]²⁺.", "B3LYP-D4": 2.071}, {"member": "n = 2", "note": "In [In(H₃SiO₄)₂(H₂O)₅]⁺.", "B3LYP-D4": 2.056}]}]}